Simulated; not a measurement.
{"formula": "PdCu5Al2", "space_group": "Pbam", "property": "Bader charges", "method": {"name": "r²SCAN, with Bader's analysis of the density", "program": "our DFT code", "known_error": "In our tests on over 100 crystals, our DFT code's and VASP's mean charges of an element differed by 0.01 e in the median, and by about 0.3 e at most, in perchlorates, where our DFT code's match a calculation with all the electrons."}, "notes": ["Sites are numbered by element in the order of the structure's list, and are given only where an element's atoms differ by 0.05 e or more.", "A Bader charge is not an oxidation state: in a salt it's usually smaller, and in an alloy it also counts how the atoms share the space.", "Our own script averages the atoms' charges, and gives any maximum of the density on a bond between two like atoms of a non-metal or metalloid to those atoms.", "Electrons between the atoms, as in an electride, count as an atom's unless the density has a maximum there."], "values": {"mean_charges_e": {"Pd": -1.31, "Cu": -0.4, "Al": 1.65}, "charges_of_unlike_sites_e": {"Cu1": -0.36, "Cu2": -0.43, "Cu3": -0.39}, "mean_basin_volumes_Å3": {"Pd": 19.0, "Cu": 13.3, "Al": 7.2}}, "structure": {"cell": {"a": 5.237, "b": 10.478, "c": 3.647}, "sites": [["Pd", "2a", 0, 0, 0], ["Cu", "2c", 0, 0.5, 0], ["Cu", "4g", 0.0103, 0.2551, 0], ["Cu", "4h", 0.2361, 0.6312, 0.5], ["Al", "4h", 0.2412, 0.876, 0.5]], "relaxed_in": "r²SCAN", "starting_structure": "a calculated one from the Alexandria database"}, "ground_state": {"method": "r²SCAN", "program": "our DFT code", "energy_above_hull_meV_per_atom": 41, "magnetic_order": "none"}, "run_times": {"this_property": ["Our DFT code, r²SCAN single point with Bader charges (16 atoms, 420 k-points): 19 s on 16 vCPUs (AMD EPYC)."]}}